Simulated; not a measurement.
{"formula": "RbH2PO3", "space_group": "P2_1/c", "property": "point defect", "of": {"defect": "N on O's site", "site": ["O", "4e", 0.3297, 0.1291, 0.7612]}, "method": {"name": "HSE06 supercell at one k-point, with the atoms held where r²SCAN left them after a search in PBEsol, and corrected for its size", "program": "VASP 6.6.1, with our DFT code for the band gap and the permittivities, and pydefect 0.10.1 for the correction", "known_error": "Only two deep acceptors' levels were checked, which were 0.06 and 0.13 eV deeper than measured; it binds localised holes less deeply than our study in r²SCAN, by up to 2 eV in the widest gaps."}, "notes": ["VASP then ran HSE06 on six of the defect's structures and on the perfect cell, with the atoms held. Those are the states that were stable in r²SCAN or might become so, and the hybrid hasn't tested any other charge. The valence-band top is the perfect cell's highest level, moved by r²SCAN's step from its k-point to the true top, and the gap of 8.1 eV is HSE06's by our DFT code.", "Only the nearest neighbours are listed, so longer bonds may be left out.", "The remaining notes are on the crystal's structure and ground state.", "The gap in r²SCAN is typically 20 to 30% too narrow, by our tests."], "caution": "Some of these results are doubtful; see the notes after them.", "structure": {"cell": {"a": 7.547, "b": 8.695, "c": 12.535, "beta": 102.59}, "sites": [["Rb", "4e", 0.0531, 0.0192, 0.2305], ["Rb", "4e", 0.3992, 0.2408, 0.4875], ["H", "4e", 0.1945, 0.5906, 0.0187], ["H", "4e", 0.2676, 0.5916, 0.5487], ["H", "4e", 0.2357, 0.1505, 0.6931], ["H", "4e", 0.3704, 0.6384, 0.2444], ["P", "4e", 0.0719, 0.715, 0.0027], ["P", "4e", 0.4738, 0.5022, 0.2529], ["O", "4e", -0.0008, 0.7368, 0.1036], ["O", "4e", 0.062, 0.1891, 0.604], ["O", "4e", 0.1943, 0.6436, 0.4815], ["O", "4e", 0.3297, 0.1291, 0.7612], ["O", "4e", 0.395, 0.0052, 0.1374], ["O", "4e", 0.4497, 0.5149, 0.847]], "relaxed_in": "r²SCAN", "starting_structure": "a measured one from the Crystallography Open Database"}, "values": {"host_band_gap_eV": 8.1, "stable_charges": [3, 1, -1], "further_charges_may_be_stable": true, "transition_levels": [{"charges": "+3/+1", "above_valence_band_eV": 0.74, "below_conduction_band_eV": 7.36}, {"charges": "+1/-1", "above_valence_band_eV": 3.59, "below_conduction_band_eV": 4.51}]}, "ground_state": {"method": "r²SCAN", "program": "our DFT code", "energy_above_hull_meV_per_atom": 4, "magnetic_order": "none"}, "notes_on_the_results": {"notes": ["Charges from +3 to −1 were calculated, in a supercell of 112 atoms whose images lie 11.5 Å apart. There, at one mean-value k-point, away from Γ, VASP relaxed 20 defect structures with PBEsol, and then, with r²SCAN, the best at each charge that the defect held. A relaxation stops, often at its first step in the second functional, once it is predicted to gain under 4 meV more in the first or 8 meV in the second, and that gain is counted. One that runs out of steps may have up to 50 meV left. The size correction (after Kumagai and Oba) uses a static permittivity of 4.7 to 5.6 by axis. Of three sites it is on the one that is lowest at a charge of −1, by 0.15 and 1.25 eV in PBEsol. Its other charges were started only there, and on another site its levels may differ. Of the six sites that O has, only three were calculated.", "As the Fermi level rises through the gap, the defect's charge goes from +3 to +1, then −1. (+3/+1) lies 0.74 eV above the valence-band top and 7.36 eV below the conduction-band bottom. It takes more than one electron at once (negative U), and there the charge +2 lies 0.56 eV higher. (+1/−1) lies 3.59 eV above the valence-band top and 4.51 eV below the conduction-band bottom. It takes more than one electron at once, but there the charge 0 lies 0.06 eV higher, so near that a negative U isn't shown.", "Counting from the valence-band top, the study from r²SCAN's energies, in the same gap, has (+3/+1) at 0.65 eV; (+1/0) unsettled at 3.13 eV; (0/−1) at 3.90 eV. That study's energy at a charge of 0 isn't plain r²SCAN's, whose self-interaction tends to spread a carrier. The trapped hole's energy is taken from its orbital, as calculated in the same structure without that carrier.", "At a charge of −1, it has 1 H at 1.02 Å and 1 P at 1.57 Å, where O had 1 H at 1.00 Å and 1 P at 1.60 Å, and lies 0.3 Å off the site. At a charge of +1, it has 2 H at 1.02 Å and 1 P at 1.65 Å, where O had 1 H at 1.00 Å and 1 P at 1.60 Å, and lies 1.4 Å off the site, and one H atom has moved 1.8 Å towards the defect's site. At a charge of +3, it has 1 H at 1.03 Å and 1 P at 1.76 Å, where O had 1 H at 1.00 Å and 1 P at 1.60 Å, and lies 1.7 Å off the site, and 3 H atoms have moved 1.6 to 2.0 Å off their sites.", "With self-interaction taken out, the study in r²SCAN traps a hole 3.90 eV from the valence-band top, at a charge of 0. Methods can differ by half an eV or more on such a carrier, even on one structure.", "In the study in r²SCAN, the last hole at a charge of +3 is bound hardly more deeply, if at all, than one that traps itself in the perfect crystal, which gains 1.53 eV with its self-interaction avoided. So it may belong or pass to the host, and that charge may not be stable. HSE06 often makes so wide a gap too narrow, by a few tenths of an eV or, in the widest, by over 2 eV, so levels may lie further from one edge or both than is given, and one just inside the true gap may be missed."]}, "run_times": {"this_property": ["Our DFT code, r²SCAN single point (56 atoms, 12 k-points): 10 s on 16 vCPUs (AMD EPYC).", "Our DFT code, HSE06 single point with band energies (56 atoms, 12 k-points, bands at 2 k-points): 3.8 min on 32 vCPUs (AMD EPYC).", "Our DFT code, r²SCAN single point with band energies (56 atoms, 24 k-points, bands at 4 k-points): 12 s on 16 vCPUs (AMD EPYC).", "Our DFT code, r²SCAN DFPT Γ-point phonons, permittivity and Born charges with their ground state (56 atoms, 12 k-points, further k-points of its own for the field's response): 2.8 min on 16 vCPUs (AMD EPYC).", "pydefect, finite-size charge corrections, 34 runs: 2 to 4 s each on 4 vCPUs, summing to 98 s.", "Its runs, timed or not, include those on the perfect crystal, and the semilocal search for the defect's structures."]}}